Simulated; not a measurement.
{"material": "amorphous B₀.₈P₀.₂O₁.₇ on monolayer WS₂", "family": "amorphous insulators on monolayer channels", "design": {"channel": "WS2", "host": "B", "guest": "P", "share": 0.2, "nitrogen": 0}, "what": "one periodic stack of amorphous B₀.₈P₀.₂O₁.₇ and monolayer WS₂, with two interfaces", "formula": "W12B40H8O89P10S24", "method": "A stack is periodic, with one perfect trigonal prismatic sheet of 12 formula units between the two faces of a film of the insulator. The film was melted and quenched alone by the learned potential PET-MAD, with every mass set to 25 u, and four hydrogens on each face, which extra anions balance (two H₂O in an oxide). Restraints kept it within 21 Å, the anions apart, and each hydrogen on an anion near its face. That potential, with D3's dispersion, laid the sheet on the film and set the stack's height. Then r²SCAN+rVV10 relaxed its atoms for up to about eight steps at Γ, and r²SCAN at one other k-point lined up the sheet and the film's middle by the potentials at their atoms. The insulator's edges are medians over 6 cells of the glass alone, which PET-MAD quenched and r²SCAN relaxed. They are from PBE0 with 1/ε∞ of exact exchange, in one snapshot of PET-MAD's zero-point and 300 K vibrations. The sheet is cut from the 2H crystal, as r²SCAN+rVV10 relaxes that. Its edges are the free sheet's in HSE06, each moved as spin–orbit coupling moves r²SCAN's. The code is our DFT code, but for the crystal, the spin–orbit shifts and the glass's ε∞, which are VASP's.", "check_against_measurements": {"summary": "This method failed its check, against 20 barriers for holes by photoemission on MoS₂ and WS₂ of one or more layers. A change of insulator was 1.31 eV off (root mean square), where 0.5 was allowed and predicting no change gives 1.28. The values were 1.0 eV off, and the worst, one each of TiO₂ and ZnO, 2.5 eV. Three changes of channel on silica were 0.95 eV off, against 0.57. Six conduction edges by internal photoemission were from 0.4 eV too low to 1.4 eV too high. These figures are from before hydrogen was tethered to the anions in the melt. The channel's gap, which the barrier for electrons subtracts, is unchecked, as are the density, the permittivity and the bonds.", "properties": {}}, "caveats": ["The barriers rest on the dipoles of the film's faces, which the potential and the assumed amount of hydrogen set, and the standard errors leave that out. The potential feels no long-range field, and nothing keeps a film unpolarised. So a stack's barriers are for the film's middle, between faces whose own can differ by 2 eV. An insulator that is grown on a sheet may meet it quite differently, and its screening of the sheet's gap isn't included.", "A stack has a gap if r²SCAN gives it over 0.3 eV at its one k-point. The others are averaged in, and the mean is unsound if they are the majority.", "By our own rule, a cell is partly crystallised if its cations' strongest Bragg peak is over half a perfect crystal's. Glassy ones have 0.15 to 0.4 of it, and some lie between.", "The hybrid's gaps of these glasses can miss those of real films by about 2 eV either way. Silica's is 9.9 eV against a measured 8.9 (Afanas'ev and Stesmans, 2000).", "The quick quench leaves defects in some films, such as molecules of water, or silicon with under four anions."], "this_stack": {"electron_barrier_ev": 5.049, "hole_barrier_ev": 2.861, "r2scan_gap_at_one_k_point_ev": 0.039}, "mean_of_all_stacks": {"electron_barrier_ev": 3.756, "hole_barrier_ev": 4.152, "percent_with_a_gap": 62.5}, "partly_crystallised": false, "strongest_bragg_peak_of_the_cations": 0.193, "closest_pair_across_without_hydrogen": {"atoms": "S–O", "angstrom": 2.91}, "hydrogens_on_no_anion": 0, "oxygens_with_two_or_more_hydrogens": 1, "quench_ps": 15.0, "structure_from_learned_potential": {"lattice_angstrom": [[10.97, 0.0, 0.0], [-5.485, 9.5, 0.0], [0.0, 0.0, 25.874]], "sites_fractional": [["W", 0.1571, 0.6759, 0.0484], ["S", 0.8244, 0.3441, 0.9882], ["S", 0.8231, 0.3425, 0.1091], ["W", 0.3235, 0.0099, 0.0473], ["S", 0.99, 0.6756, 0.9887], ["S", 0.9913, 0.6767, 0.109], ["W", 0.1566, 0.1756, 0.0484], ["S", 0.8224, 0.8422, 0.9892], ["S", 0.8245, 0.8428, 0.1098], ["W", 0.3234, 0.5095, 0.0484], ["S", 0.9883, 0.1744, 0.989], ["S", 0.9913, 0.1762, 0.1094], ["W", 0.4901, 0.8425, 0.048], ["S", 0.1562, 0.5089, 0.9881], ["S", 0.1573, 0.5103, 0.109], ["W", 0.49, 0.3426, 0.0488], ["S", 0.1553, 0.0087, 0.9875], ["S", 0.1579, 0.0097, 0.1081], ["W", 0.656, 0.6759, 0.0496], ["S", 0.3237, 0.3425, 0.9879], ["S", 0.3229, 0.3427, 0.1086], ["W", 0.8224, 0.0087, 0.0494], ["S", 0.4909, 0.6759, 0.988], ["S", 0.4883, 0.6766, 0.1092], ["W", 0.6575, 0.1758, 0.0481], ["S", 0.3233, 0.842, 0.9872], ["S", 0.3241, 0.8452, 0.1074], ["W", 0.8235, 0.5092, 0.0491], ["S", 0.4914, 0.1775, 0.9875], ["S", 0.4902, 0.1749, 0.108], ["W", 0.9901, 0.8425, 0.0486], ["S", 0.6563, 0.51, 0.9897], ["S", 0.6564, 0.5085, 0.1099], ["W", 0.99, 0.3424, 0.0489], ["S", 0.6574, 0.0087, 0.9878], ["S", 0.6549, 0.009, 0.1091], ["B", 0.3625, 0.7849, 0.7433], ["O", 0.9582, 0.3837, 0.7127], ["O", 0.7372, 0.7051, 0.2825], ["O", 0.8064, 0.0317, 0.7344], ["O", 0.8851, 0.7371, 0.5545], ["O", 0.3105, 0.2628, 0.5484], ["O", 0.3332, 0.6349, 0.7492], ["O", 0.0625, 0.9941, 0.4393], ["O", 0.1753, 0.9897, 0.3021], ["B", 0.0111, 0.1461, 0.3569], ["O", 0.8315, 0.8892, 0.5099], ["O", 0.301, 0.3374, 0.8409], ["O", 0.0965, 0.864, 0.7981], ["O", 0.4017, 0.4637, 0.7235], ["B", 0.6267, 0.5535, 0.6085], ["O", 0.6479, 0.8099, 0.8218], ["O", 0.2202, 0.2639, 0.6292], ["B", 0.7326, 0.0422, 0.5768], ["O", 0.2369, 0.5106, 0.8605], ["P", 0.2204, 0.6788, 0.3497], ["B", 0.8329, 0.9489, 0.4049], ["O", 0.448, 0.9971, 0.4501], ["B", 0.596, 0.5329, 0.5101], ["B", 0.2127, 0.1274, 0.3116], ["B", 0.8882, 0.2705, 0.3779], ["O", 0.6685, 0.3644, 0.401], ["B", 0.2701, 0.3338, 0.5829], ["B", 0.3814, 0.1039, 0.7126], ["O", 0.4439, 0.8241, 0.5213], ["O", 0.7669, 0.8057, 0.4086], ["O", 0.0858, 0.5618, 0.366], ["O", 0.1577, 0.3797, 0.746], ["B", 0.7354, 0.524, 0.8356], ["P", 0.3125, 0.9016, 0.4221], ["O", 0.3236, 0.1665, 0.2041], ["B", 0.4178, 0.9326, 0.6616], ["O", 0.6477, 0.1729, 0.2643], ["O", 0.1681, 0.0962, 0.8242], ["P", 0.4219, 0.2695, 0.2421], ["O", 0.5126, 0.4932, 0.6421], ["O", 0.3202, 0.6377, 0.3232], ["O", 0.5018, 0.878, 0.768], ["O", 0.9511, 0.8097, 0.8921], ["O", 0.9346, 0.9525, 0.5942], ["O", 0.6831, 0.5509, 0.3539], ["B", 0.4125, 0.2739, 0.517], ["O", 0.9083, 0.7252, 0.4491], ["O", 0.0701, 0.1959, 0.8781], ["B", 0.7763, 0.7211, 0.4458], ["B", 0.9783, 0.551, 0.8226], ["O", 0.4159, 0.6837, 0.6046], ["O", 0.521, 0.3933, 0.4973], ["P", 0.8579, 0.9223, 0.7316], ["O", 0.1686, 0.5936, 0.5916], ["B", 0.1382, 0.5352, 0.8429], ["O", 0.7348, 0.3237, 0.7454], ["B", 0.8893, 0.6615, 0.6002], ["B", 0.2096, 0.884, 0.7668], ["O", 0.9843, 0.7802, 0.6421], ["B", 0.0733, 0.9745, 0.8013], ["B", 0.652, 0.6311, 0.3223], ["O", 0.7149, 0.6435, 0.8275], ["O", 0.215, 0.7953, 0.3159], ["O", 0.7109, 0.3775, 0.3102], ["O", 0.055, 0.4896, 0.7966], ["O", 0.3196, 0.7738, 0.3996], ["B", 0.4996, 0.1292, 0.4757], ["O", 0.35, 0.2336, 0.2978], ["O", 0.5987, 0.5774, 0.5588], ["O", 0.7929, 0.08, 0.529], ["O", 0.7543, 0.5877, 0.6252], ["O", 0.8473, 0.3084, 0.4216], ["B", 0.0273, 0.518, 0.5919], ["O", 0.2458, 0.5098, 0.6618], ["B", 0.5009, 0.4577, 0.6922], ["O", 0.9479, 0.9609, 0.7825], ["O", 0.2883, 0.7291, 0.2136], ["O", 0.4564, 0.0624, 0.6794], ["B", 0.6091, 0.6705, 0.8303], ["O", 0.4719, 0.19, 0.758], ["B", 0.7199, 0.2978, 0.4304], ["B", 0.4579, 0.6809, 0.3068], ["P", 0.6018, 0.3334, 0.7584], ["O", 0.1342, 0.1762, 0.3324], ["O", 0.2534, 0.9934, 0.7338], ["P", 0.4723, 0.8255, 0.5768], ["O", 0.931, 0.2396, 0.7864], ["B", 0.8351, 0.2852, 0.6176], ["O", 0.7599, 0.1413, 0.6127], ["O", 0.7762, 0.333, 0.6545], ["O", 0.9555, 0.3693, 0.5925], ["O", 0.498, 0.895, 0.8681], ["B", 0.3389, 0.4746, 0.8467], ["P", 0.2833, 0.5026, 0.7166], ["O", 0.9812, 0.9901, 0.6881], ["B", 0.2182, 0.788, 0.2184], ["O", 0.6191, 0.3936, 0.8125], ["B", 0.2532, 0.1701, 0.649], ["O", 0.1739, 0.8418, 0.4546], ["O", 0.713, 0.0569, 0.8148], ["O", 0.1409, 0.8465, 0.2162], ["O", 0.9002, 0.011, 0.3595], ["O", 0.7544, 0.7776, 0.7194], ["O", 0.8683, 0.5553, 0.8076], ["B", 0.819, 0.1122, 0.7789], ["B", 0.7233, 0.2603, 0.3042], ["O", 0.1751, 0.0277, 0.6321], ["O", 0.5994, 0.4339, 0.7169], ["O", 0.6391, 0.2175, 0.4709], ["O", 0.5117, 0.7639, 0.2646], ["P", 0.017, 0.9296, 0.6389], ["O", 0.9485, 0.5798, 0.5886], ["O", 0.2728, 0.4529, 0.572], ["O", 0.3513, 0.2047, 0.6847], ["P", 0.575, 0.9041, 0.8206], ["B", 0.2735, 0.5594, 0.6048], ["B", 0.8238, 0.35, 0.7031], ["O", 0.4732, 0.5768, 0.8444], ["B", 0.812, 0.9986, 0.4946], ["O", 0.8054, 0.2277, 0.3337], ["B", 0.8805, 0.8549, 0.5526], ["B", 0.1772, 0.212, 0.8469], ["O", 0.5277, 0.6296, 0.3335], ["O", 0.2522, 0.7896, 0.7722], ["O", 0.6631, 0.6204, 0.4695], ["O", 0.3008, 0.9852, 0.3765], ["O", 0.3685, 0.8147, 0.6901], ["B", 0.181, 0.8978, 0.3398], ["O", 0.4043, 0.148, 0.5014], ["O", 0.429, 0.9216, 0.6081], ["O", 0.0661, 0.5935, 0.8669], ["O", 0.8164, 0.0266, 0.4431], ["B", 0.0192, 0.3619, 0.7566], ["O", 0.0522, 0.821, 0.3702], ["P", 0.0431, 0.8546, 0.4279], ["O", 0.0054, 0.2576, 0.3768], ["O", 0.7455, 0.4965, 0.8889], ["O", 0.6388, 0.9024, 0.5888], ["B", 0.6925, 0.4334, 0.3547], ["H", 0.4371, 0.766, 0.2439], ["H", 0.1489, 0.9091, 0.2454], ["H", 0.6579, 0.0908, 0.2625], ["H", 0.7026, 0.7589, 0.2646], ["H", 0.0156, 0.7958, 0.8706], ["H", 0.8139, 0.585, 0.9042], ["H", 0.8756, 0.7932, 0.8684], ["H", 0.0824, 0.2834, 0.8912]]}, "structure_after_r2scan": {"lattice_angstrom": [[10.97, 0.0, 0.0], [-5.485, 9.5, 0.0], [0.0, 0.0, 25.874]], "sites_fractional": [["W", 0.1357, 0.6925, 0.0428], ["S", 0.802, 0.3583, 0.9829], ["S", 0.7998, 0.3573, 0.1038], ["W", 0.2985, 0.0249, 0.0417], ["S", 0.9673, 0.6897, 0.9833], ["S", 0.9673, 0.6907, 0.1034], ["W", 0.135, 0.1918, 0.0428], ["S", 0.8008, 0.8578, 0.9821], ["S", 0.801, 0.8579, 0.1032], ["W", 0.2993, 0.5246, 0.0428], ["S", 0.9662, 0.1906, 0.983], ["S", 0.9668, 0.1893, 0.1036], ["W", 0.4672, 0.8563, 0.0419], ["S", 0.1327, 0.5235, 0.9828], ["S", 0.1341, 0.5249, 0.1036], ["W", 0.4672, 0.3561, 0.0427], ["S", 0.1321, 0.0244, 0.9815], ["S", 0.1333, 0.0238, 0.1028], ["W", 0.6347, 0.6923, 0.0428], ["S", 0.3008, 0.3581, 0.9822], ["S", 0.3011, 0.3582, 0.103], ["W", 0.7981, 0.0237, 0.0428], ["S", 0.4671, 0.6902, 0.9817], ["S", 0.4669, 0.6913, 0.1031], ["W", 0.6355, 0.1922, 0.0423], ["S", 0.3004, 0.8577, 0.9812], ["S", 0.3024, 0.8604, 0.1018], ["W", 0.7983, 0.5238, 0.0432], ["S", 0.4679, 0.1914, 0.9815], ["S", 0.467, 0.1896, 0.1024], ["W", 0.9673, 0.8564, 0.0425], ["S", 0.6328, 0.5243, 0.9828], ["S", 0.6324, 0.5242, 0.1037], ["W", 0.967, 0.356, 0.0436], ["S", 0.6336, 0.0241, 0.9817], ["S", 0.6322, 0.0238, 0.103], ["B", 0.3942, 0.791, 0.7484], ["O", 0.973, 0.3849, 0.7146], ["O", 0.7112, 0.6657, 0.2841], ["O", 0.8326, 0.0444, 0.7417], ["O", 0.8978, 0.7379, 0.5574], ["O", 0.3248, 0.2605, 0.5548], ["O", 0.358, 0.6386, 0.7536], ["O", 0.0505, 0.978, 0.4365], ["O", 0.1575, 0.9743, 0.2987], ["B", 0.9932, 0.131, 0.3526], ["O", 0.8427, 0.8877, 0.5117], ["O", 0.3248, 0.3504, 0.8417], ["O", 0.1267, 0.8728, 0.8015], ["O", 0.4152, 0.4592, 0.727], ["B", 0.6383, 0.5507, 0.6109], ["O", 0.6785, 0.8239, 0.8331], ["O", 0.2337, 0.2653, 0.635], ["B", 0.75, 0.0462, 0.5778], ["O", 0.2501, 0.5164, 0.861], ["P", 0.2062, 0.6663, 0.3458], ["B", 0.8256, 0.9364, 0.4053], ["O", 0.432, 0.9814, 0.4478], ["B", 0.6011, 0.5224, 0.5129], ["B", 0.1948, 0.1123, 0.3076], ["B", 0.8642, 0.2493, 0.3763], ["O", 0.6496, 0.3419, 0.406], ["B", 0.2849, 0.3331, 0.5884], ["B", 0.404, 0.1087, 0.715], ["O", 0.4565, 0.8308, 0.5248], ["O", 0.7543, 0.7925, 0.4095], ["O", 0.0728, 0.5508, 0.3634], ["O", 0.1741, 0.3858, 0.7493], ["B", 0.752, 0.526, 0.8388], ["P", 0.2997, 0.889, 0.4179], ["O", 0.2974, 0.177, 0.1984], ["B", 0.4466, 0.9378, 0.6661], ["O", 0.6015, 0.1372, 0.269], ["O", 0.2013, 0.1066, 0.8269], ["P", 0.4027, 0.2634, 0.2382], ["O", 0.5262, 0.4964, 0.6453], ["O", 0.3032, 0.6258, 0.3173], ["O", 0.5332, 0.8796, 0.7735], ["O", 0.971, 0.8347, 0.8879], ["O", 0.9491, 0.9562, 0.5955], ["O", 0.6528, 0.5238, 0.3592], ["B", 0.4202, 0.2643, 0.5212], ["O", 0.8968, 0.7092, 0.4473], ["O", 0.0927, 0.2025, 0.8773], ["B", 0.7652, 0.7059, 0.445], ["B", 0.9961, 0.5619, 0.8232], ["O", 0.4329, 0.687, 0.6061], ["O", 0.5334, 0.381, 0.5023], ["P", 0.8809, 0.9327, 0.7377], ["O", 0.1844, 0.5939, 0.5948], ["B", 0.1559, 0.5474, 0.8431], ["O", 0.7519, 0.3282, 0.7489], ["B", 0.9014, 0.6641, 0.6034], ["B", 0.2374, 0.8912, 0.7698], ["O", 0.9904, 0.7823, 0.6461], ["B", 0.1028, 0.9834, 0.8054], ["B", 0.6251, 0.6013, 0.3248], ["O", 0.7307, 0.6464, 0.8358], ["O", 0.2001, 0.7825, 0.3118], ["O", 0.668, 0.3441, 0.3141], ["O", 0.0762, 0.507, 0.7958], ["O", 0.3097, 0.7634, 0.3945], ["B", 0.489, 0.1097, 0.4768], ["O", 0.3335, 0.2162, 0.2937], ["O", 0.6086, 0.571, 0.5613], ["O", 0.8099, 0.0824, 0.5302], ["O", 0.7665, 0.584, 0.6273], ["O", 0.8356, 0.293, 0.4213], ["B", 0.0423, 0.5202, 0.5957], ["O", 0.2675, 0.5186, 0.6658], ["B", 0.5169, 0.4599, 0.6953], ["O", 0.9799, 0.9734, 0.7858], ["O", 0.2893, 0.7273, 0.2071], ["O", 0.4864, 0.0667, 0.6854], ["B", 0.6295, 0.6804, 0.8376], ["O", 0.4882, 0.1954, 0.761], ["B", 0.7069, 0.2768, 0.4329], ["B", 0.4381, 0.6548, 0.303], ["P", 0.6191, 0.3386, 0.761], ["O", 0.116, 0.1624, 0.327], ["O", 0.2753, 0.9951, 0.7343], ["P", 0.4902, 0.8312, 0.58], ["O", 0.95, 0.2552, 0.7924], ["B", 0.8474, 0.2865, 0.6205], ["O", 0.7736, 0.1429, 0.6143], ["O", 0.7878, 0.3323, 0.6576], ["O", 0.9683, 0.3726, 0.5955], ["O", 0.5156, 0.9034, 0.8724], ["B", 0.3567, 0.4857, 0.8481], ["P", 0.3026, 0.5063, 0.7205], ["O", 0.9923, 0.9955, 0.6901], ["B", 0.2216, 0.7882, 0.2136], ["O", 0.6343, 0.3999, 0.8147], ["B", 0.2685, 0.1695, 0.6522], ["O", 0.1614, 0.8255, 0.4507], ["O", 0.7357, 0.0671, 0.8218], ["O", 0.1483, 0.8509, 0.2111], ["O", 0.8869, 0.9945, 0.3586], ["O", 0.7736, 0.7873, 0.7288], ["O", 0.8838, 0.5636, 0.8092], ["B", 0.8417, 0.1244, 0.7856], ["B", 0.681, 0.2272, 0.3078], ["O", 0.1866, 0.0278, 0.6356], ["O", 0.6179, 0.4377, 0.7186], ["O", 0.6301, 0.1902, 0.4729], ["O", 0.4942, 0.7223, 0.2579], ["P", 0.0273, 0.9327, 0.6416], ["O", 0.9695, 0.5884, 0.5936], ["O", 0.2894, 0.4536, 0.5767], ["O", 0.3749, 0.2048, 0.6844], ["P", 0.6012, 0.9129, 0.8272], ["B", 0.2897, 0.5608, 0.6086], ["B", 0.8384, 0.3516, 0.706], ["O", 0.4893, 0.5935, 0.8473], ["B", 0.8228, 0.9962, 0.4957], ["O", 0.7681, 0.1977, 0.3358], ["B", 0.8937, 0.8562, 0.5544], ["B", 0.204, 0.2218, 0.8477], ["O", 0.5031, 0.6065, 0.3342], ["O", 0.2861, 0.8016, 0.776], ["O", 0.6554, 0.6101, 0.4716], ["O", 0.2856, 0.9725, 0.373], ["O", 0.4044, 0.8209, 0.6945], ["B", 0.1644, 0.883, 0.3362], ["O", 0.3987, 0.1346, 0.5033], ["O", 0.4491, 0.9268, 0.6122], ["O", 0.0826, 0.6037, 0.8677], ["O", 0.8183, 0.0181, 0.4441], ["B", 0.0363, 0.3708, 0.7594], ["O", 0.0371, 0.8053, 0.3672], ["P", 0.0302, 0.8383, 0.4251], ["O", 0.9841, 0.2425, 0.3699], ["O", 0.7648, 0.4894, 0.8908], ["O", 0.6554, 0.9048, 0.5896], ["B", 0.6618, 0.4057, 0.3594], ["H", 0.4244, 0.7323, 0.2368], ["H", 0.1478, 0.9054, 0.2419], ["H", 0.6173, 0.0587, 0.266], ["H", 0.6769, 0.7154, 0.2633], ["H", 0.0372, 0.8097, 0.8737], ["H", 0.8409, 0.5717, 0.9068], ["H", 0.8877, 0.7834, 0.8661], ["H", 0.0961, 0.2896, 0.8854]]}, "definitions": "The barrier for holes is the channel's valence edge less the insulator's, and that for electrons is the insulator's conduction edge less the channel's. By our own rule, the glass's valence edge passes over one filled level for every 20 anions, which in oxides usually puts it 0.2 to 0.7 eV under the highest, and with nitrogen can put it further. Its conduction edge passes over up to as many empty levels that are spread over fewer than ten atoms.", "run_times": ["r²SCAN and HSE06 on the channel in our DFT code, 2 runs (3 to 12 atoms): 22 to 28 s each on 16 vCPUs (AMD EPYC, Intel Xeon).", "melt, quench and vibrations of the glass with PET-MAD, 6 runs (124 atoms): 1,064 to 1,942 s each on 4 vCPUs (Intel Xeon).", "r²SCAN relaxation of the glass in our DFT code, 6 runs (124 atoms): 402 to 714 s each on 16 vCPUs (AMD EPYC).", "levels of the glass in our DFT code, once with HSE06 and twice with dielectric-dependent PBE0, 6 runs (124 atoms): 261 to 465 s each on 16 vCPUs (AMD EPYC, Intel Xeon).", "melt and quench of the film with PET-MAD, 16 runs (147 atoms): 931 to 3,254 s each on 4 vCPUs (AMD EPYC, Intel Xeon).", "relaxation of the sheet on the film with PET-MAD and D3, 16 runs (183 atoms): 341 to 824 s each on 4 vCPUs (AMD EPYC, Intel Xeon).", "r²SCAN+rVV10 relaxation of the stack in our DFT code, 16 runs (183 atoms): 63 to 159 s each on 16 vCPUs (AMD EPYC)."]}